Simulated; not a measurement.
{"defect": "interstitial O", "place": "5.1 Å into the amorphous Al₂O₃ from interface 2, the N face, (000-1), of GaN under Al₂O₃", "stack": "Al₂O₃ on GaN(0001)", "series": ["interstitial O in a stack of Al₂O₃ on GaN(0001), by its depth at interface 2, the N face, (000-1), of GaN under Al₂O₃"], "model": "The clean cell has 285 atoms and is 11.5 × 11.5 Å in the plane. It repeats 13 Å of GaN and 11 Å of amorphous Al₂O₃, with no vacuum. The cell is a periodic stack of 13 Å of GaN(0001), at its own r²SCAN lattice in the plane, and 11 Å of amorphous Al₂O₃, of about 3.2 g/cm³. The channel's two faces have 14 Ga–O, 12 N–Al, 3 N–H and 1 Ga–H bonds. The film has just enough oxygen to close every shell. The learned potentials NEP89 and PET-MAD melted the film and cooled it over about 110 ps, with restraints that kept the faces' chosen bonds, the layers and a small dipole, and hindered its crystallising. It was chosen from several such quenches for a clean gap and a weak field in the channel, in r²SCAN. r²SCAN made and undid 24 defects in it, to let it settle, and relaxed its atoms and its period. A real interface has many local structures, and this is only one model. The disorder of so small a cell leaves a built-in field of about 0.9 V/nm in the film, in HSE06, which shifts its levels with depth. The Al₂O₃ has partly ordered, following the crystal, with its O in five planes, so it is no true glass, though its band edges are taken as the glass's.", "method": "Plane-wave PAW DFT in our DFT code, with waves that fade out about a cutoff of 510 eV and end at 561, the one k-point (¼, ¼, ¼) and 0.01 eV of Gaussian smearing. The meta-GGA r²SCAN and the screened hybrid HSE06 each relaxed all the atoms, at a fixed lattice. The learned potential PET-MAD, which knows no charge, relaxed 76 starts near this site and proposed 30 forms. Rough neutral single points, and then the relaxed states' orbitals, suggested which charges could be stable with the Fermi level between about -0.9 and 4.6 eV on HSE06's scale below. No charge past ±4 was tried, nor past ±2 in a cell that differs from the clean one only by an O atom or an added H. r²SCAN relaxed the likeliest forms, and some that were built by rule, with the charge 0, −1 or −2. In each charge that it held, it also relaxed any new form among the lowest two that another learned potential found from those forms and 32 or more distortions. That search had two rounds, whose starts and forms are counted together, repeats included. The second had more and other distortions, and handed up to twice as many forms to r²SCAN. HSE06 relaxed the lowest of them and further starts, with the charge 0, −1 or −2. Each charge's lowest state was then solved again, in every functional, with a free spin and a search for lower electronic states. A charge counts only if it stays at the defect. Its periodic images are removed by this study's own solution of Komsa and Pasquarello's model, with a Gaussian charge and a fitted dipole between layers of calculated permittivity, lined up at the far atoms. As a check, HSE06 relaxed each state again in a cell of twice the area, without that search. A layer's band edges are calculated apart, in the same functional on a k-mesh, and lined up by the potential at its inner atoms. They are the bulk material's, and lack a thin layer's confinement, though a monolayer's are those of the lone sheet. A crystal's have r²SCAN's shift from spin–orbit coupling, which nothing else has, and a glass's lie in the tails of its bands. No energy has vibrations or temperature.", "known_errors": "Against 10 measured levels of dangling bonds at Si and SiC under SiO₂, HSE06 was 0.58 eV off on average (28% of the gap). That failed our check, as it did no better between like cases than predicting no change. On Si its +1/0 levels were on average 0.31 eV too low (28%), and its 0/−1 levels 0.13 eV too high (12%). On SiC those of a C adatom over a second-layer C, which may not be the measured centre, were 2.01 eV too high (62%). On the hollow site, which was tried afterwards, its +1/0 level was 0.43 eV too low (13%), and its 0/−1 level 0.92 eV too high (28%). Against 46 measured levels of main-group defects in bulk crystals, placed in the middle of such stacks' channels, HSE06 gave a value for 43, and was 0.13 eV off on average (7% of the gap). That missed our marks, but beat predicting no change between like cases. Against 24 measured levels of transition metals placed likewise, HSE06 was 0.18 eV off on average (13% of the gap). That passed our check. Against 9 measured levels in insulators, which are less surely assigned, HSE06 gave a value for 7, and was 0.54 eV off on average (8% of the insulator's calculated gap), mostly too low. That missed our marks, but beat predicting no change between like cases. Against 36 measured valence offsets at insulators, HSE06 was 0.73 eV off on average (36% of their size), mostly too low. That missed our marks, but beat predicting no change between like cases. HSE06's isotropic hyperfine couplings were a median of 22% from 9 measured ones. That missed our marks, but beat predicting no change between like cases. This stack's HSE06 barrier for holes from GaN into amorphous Al₂O₃, at its (0001) face, is 0.65 eV (60%) under the median of 5 laboratories' measurements, which span 1.4 eV. This stack's HSE06 barrier for holes from GaN into amorphous Al₂O₃, at its (000-1) face, is 0.56 eV (28%) under one laboratory's measurement. This stack's HSE06 barrier for electrons from GaN into amorphous Al₂O₃, at its (0001) face, is 0.40 eV (18%) under one laboratory's measurement. A 4×4 k-mesh moved r²SCAN's formation energies of seven defects by up to 0.03 eV (about 1%) in a stack on Si that is 12 Å wide, and a Si vacancy's by 0.18 eV (about 5%) in one of 11 Å. The search for forms had one round unless the method says two, and it can miss a lower one, above all in a glass. After one round, a harder search put some charge over 0.1 eV lower in r²SCAN in 18 of 70 random defects, by 0.55 eV on average (19% of those formation energies) and up to 1.3. After two, a third round did so in 8 of 50 others, by 0.47 eV on average (23% of those formation energies) and up to 1.0. A state with fewer than two unpaired electrons had our DFT code's light search for lower electronic states, and its standard one lowered none of 180 such states. In 139 defects, VASP's r²SCAN levels on the same structures differed by 0.02 eV on average (0.8% of the first layer's HSE06 gap).", "notes": ["In HSE06's charge −1 the added atom has displaced one of the stack's own, which leaves O263 as the interstitial. ", "The defect may have further levels in its own layer's wider gap, since a charge whose orbital lies in the bands of GaN can't be kept on it here.", "In charge −1 it lies 3.4 Å into the amorphous Al₂O₃ from interface 2, the N face, (000-1), of GaN under Al₂O₃."], "conventions": "Edges, levels and orbitals count from each functional's own valence edge of GaN, where that layer comes nearest to the defect. A formation energy has the Fermi level there, and exchanges atoms with O₂ molecules. Atoms keep their numbers in the clean stack. The near atoms' places count from the defect's centre, with z across the layers. Each is at its periodic image nearest that, so a bond may cross the cell's edge. An IAO charge is an atom's charge in our DFT code's intrinsic atomic orbitals. A distortion includes any shift of whole layers against each other, which so small a cell can exaggerate.", "band_edges_eV": {"HSE06": {"GaN": {"valence": 0.0, "conduction": 3.21}, "amorphous Al₂O₃": {"valence": -0.9, "conduction": 4.54}}, "HISS": {"GaN": {"valence": 0.0, "conduction": 4.06}, "amorphous Al₂O₃": {"valence": -1.17, "conduction": 5.34}}, "TASK": {"GaN": {"valence": 0.0, "conduction": 3.11}, "amorphous Al₂O₃": {"valence": -0.73, "conduction": 5.39}}, "r²SCAN": {"GaN": {"valence": 0.0, "conduction": 2.36}, "amorphous Al₂O₃": {"valence": -0.65, "conduction": 3.73}}, "G₀W₀ from HSE06, in the bulk crystal, on HSE06's scale, with no like correction to the defect's levels": {"known_error": "G₀W₀'s edges aren't shown to be better than the hybrids'. It has no vertex terms or vibrations, its gap of Si is 1.41 eV, or 26% over the 1.12 measured at room temperature, and a start from r²SCAN made seven crystals' gaps 6 to 15% narrower.", "GaN": {"valence": -0.8, "conduction": 3.11}}}, "lowest held charges as the Fermi level rises through the gap of GaN": {"HSE06": ["0", "−2"], "HISS": ["0", "−2"], "TASK": ["0", "−2"], "r²SCAN": ["0", "−2"]}, "charge_transition_levels": [{"charges": "0/−1", "eV": {"HSE06": 1.51, "HISS": 1.88, "TASK": 0.64, "r²SCAN": 0.67}, "against GaN": {"in the gap": ["HSE06", "HISS", "TASK", "r²SCAN"]}, "in_HSE06": {"both_charges_can_be_the_lowest": false, "mass_weighted_distortion_angstrom_root_u": 3.3, "note": "The two charges differ in their bonds, so the distortion and any relaxation energy include that rebonding, which may have a barrier.", "from the edges of GaN, eV": {"over_valence": 1.51, "under_conduction": 1.7}, "from the edges of amorphous Al₂O₃, eV": {"over_valence": 2.41, "under_conduction": 3.02}, "eV in a cell of twice the area": 1.53}}, {"charges": "0/−2", "eV": {"HSE06": 1.24, "HISS": 1.58, "TASK": 0.38, "r²SCAN": 0.55}, "against GaN": {"in the gap": ["HSE06", "HISS", "TASK", "r²SCAN"]}, "in_HSE06": {"both_charges_can_be_the_lowest": true, "mass_weighted_distortion_angstrom_root_u": 7.7, "note": "The two charges differ in their bonds, so the distortion and any relaxation energy include that rebonding, which may have a barrier.", "from the edges of GaN, eV": {"over_valence": 1.24, "under_conduction": 1.97}, "from the edges of amorphous Al₂O₃, eV": {"over_valence": 2.14, "under_conduction": 3.3}, "eV in a cell of twice the area": 1.26}}, {"charges": "−1/−2", "eV": {"HSE06": 0.96, "HISS": 1.27, "TASK": 0.12, "r²SCAN": 0.43}, "against GaN": {"in the gap": ["HSE06", "HISS", "TASK", "r²SCAN"]}, "in_HSE06": {"both_charges_can_be_the_lowest": false, "mass_weighted_distortion_angstrom_root_u": 5.3, "note": "The two charges differ in their bonds, so the distortion and any relaxation energy include that rebonding, which may have a barrier.", "from the edges of GaN, eV": {"over_valence": 0.96, "under_conduction": 2.25}, "from the edges of amorphous Al₂O₃, eV": {"over_valence": 1.86, "under_conduction": 3.57}, "at the fixed atoms of charge −1": {"vertical_level_eV": 3.63, "relaxation_energy_eV": 2.67}, "eV in a cell of twice the area": 0.99}}], "U = E(q+1) + E(q−1) − 2E(q), in eV, by q": {"−1": {"HSE06": -0.55, "HISS": -0.61, "TASK": -0.52, "r²SCAN": -0.24}}, "charge_states": [{"charge": "0", "formation_energy_eV": {"HSE06": 0.59, "HISS": 0.48, "r²SCAN": 0.5}, "in_HSE06": {"net_spin_moment_mu_B": 0, "atoms": [{"atom": "O286", "bonds_angstrom": {"O263": 1.459, "Al252": 1.85, "Al248": 1.972}, "bond_angles_degrees": [63.4, 112.0, 158.3], "iao_charge": -0.43}, {"atom": "Al182", "bonds_angstrom": {"O268": 1.726, "O227": 1.737, "O277": 1.763, "O258": 1.779}, "bond_angles_degrees": [85.8, 101.7, 107.0, 111.9, 120.7, 122.2], "iao_charge": 1.35, "iao_charge_in_the_clean_stack": 1.34}, {"atom": "O239", "bonds_angstrom": {"Al209": 1.756, "Al252": 1.864, "Al192": 1.894}, "bond_angles_degrees": [117.4, 118.3, 124.1], "iao_charge": -0.88, "iao_charge_in_the_clean_stack": -0.87}, {"atom": "Al252", "bonds_angstrom": {"O181": 1.817, "O225": 1.849, "O286": 1.85, "O227": 1.85, "O239": 1.864}, "iao_charge": 1.33, "iao_charge_in_the_clean_stack": 1.33}, {"atom": "O263", "bonds_angstrom": {"O286": 1.459, "Al248": 1.856, "Al192": 2.0, "Al173": 2.075}, "bond_angles_degrees": [71.9, 102.6, 103.9, 108.4, 121.0, 143.8], "iao_charge": -0.43, "iao_charge_in_the_clean_stack": -0.89}], "new_bonds_angstrom": {"Al173–O243": 2.17, "Al192–O263": 2.0, "Al248–O286": 1.97, "Al252–O286": 1.85, "O263–O286": 1.46}, "broken_bonds_angstrom": {"Al182–O239": 2.61, "Al252–O263": 2.75}, "largest_move_of_a_host_atom_angstrom": {"within 5 Å": 0.93, "beyond": 0.14}, "included_correction_for_periodic_images_eV": 0.0, "near_atoms_angstrom": {"O286": [0.0, 0.0, 0.0], "O263": [0.08, 0.69, 1.28], "Al252": [-0.84, 1.02, -1.29], "Al248": [0.19, -1.13, 1.6], "O193": [-1.54, -1.48, 1.67], "O201": [2.37, 1.31, -0.23], "O239": [-1.15, 2.53, -0.24], "O227": [-2.61, 0.56, -1.0], "O225": [-1.05, -0.21, -2.65], "O221": [2.08, -0.53, 1.9], "Al173": [2.04, 1.32, 1.56], "O281": [0.62, -2.7, 0.81], "O212": [1.58, -0.27, -2.46], "Al192": [-1.0, 2.34, 1.64], "O277": [-2.41, 1.2, 1.73], "Al231": [3.03, -0.17, -1.16], "O181": [0.0, 2.12, -2.47], "Al182": [-3.43, 1.36, 0.3], "Al209": [-1.48, 4.06, -1.05], "O258": [-4.39, 0.04, 0.99], "O268": [-4.37, 2.79, 0.05]}}, "change of HSE06's formation energy in a cell of twice the area, eV": -0.02, "higher_forms_without_the_electronic_search": {"HSE06": [{"eV_higher": 0.21, "net_spin_moment_mu_B": 0, "new_bonds_angstrom": {"O151–O225": 1.45, "O155–Al213": 2.08, "Al178–O286": 1.87, "Al192–O263": 2.1, "O212–Al228": 2.12, "Al230–O286": 1.88, "Al252–O286": 1.87}, "broken_bonds_angstrom": {"O151–Al230": 2.55, "O225–Al252": 3.19}}], "r²SCAN": [{"eV_higher": 0.16, "net_spin_moment_mu_B": 0, "new_bonds_angstrom": {"O151–O225": 1.49, "O155–Al213": 2.07, "Al178–O286": 1.87, "Al192–O263": 2.09, "O212–Al228": 2.12, "Al230–O286": 1.88, "Al252–O286": 1.87}, "broken_bonds_angstrom": {"O151–Al230": 2.56, "O225–Al252": 3.17}}, {"eV_higher": 0.55, "net_spin_moment_mu_B": 0, "new_bonds_angstrom": {"O155–Al213": 2.17, "Al173–O286": 2.18, "Al178–O217": 2.11, "Al188–O263": 1.84, "Al248–O286": 1.74, "Al252–O286": 1.8, "O254–O263": 1.45}, "broken_bonds_angstrom": {"Al173–O263": 3.34, "Al188–O254": 2.85, "Al248–O254": 2.86, "Al252–O263": 4.77}}, {"eV_higher": 0.81, "net_spin_moment_mu_B": 0, "new_bonds_angstrom": {"O155–Al213": 2.08, "Al173–O243": 2.26, "Al192–O263": 2.1, "O212–O286": 1.48, "Al231–O286": 1.97, "Al252–O286": 2.11}, "broken_bonds_angstrom": {"O212–Al231": 2.59}}, {"eV_higher": 1.03, "net_spin_moment_mu_B": 0, "new_bonds_angstrom": {"Al214–O238": 2.18, "Al231–O286": 1.79, "O274–O286": 1.47}, "broken_bonds_angstrom": {"Al231–O274": 2.57}}]}}, {"charge": "−1", "formation_energy_eV": {"HSE06": 2.11, "HISS": 2.36, "r²SCAN": 1.17}, "in_HSE06": {"net_spin_moment_mu_B": 1, "atoms": [{"atom": "O286", "bonds_angstrom": {"Al252": 1.793, "Al248": 1.888}, "bond_angles_degrees": [145.3], "iao_charge": -0.6}, {"atom": "O263", "bonds_angstrom": {"Al248": 1.772, "Al192": 1.843, "Al173": 1.911}, "bond_angles_degrees": [105.8, 107.5, 145.7], "iao_charge": -0.76, "iao_charge_in_the_clean_stack": -0.89}, {"atom": "Al252", "bonds_angstrom": {"O286": 1.793, "O181": 1.855, "O227": 1.86, "O225": 1.874, "O239": 1.879}, "iao_charge": 1.32, "iao_charge_in_the_clean_stack": 1.33}], "new_bonds_angstrom": {"Al173–O243": 2.2, "Al192–O263": 1.84, "Al248–O286": 1.89, "Al252–O286": 1.79}, "broken_bonds_angstrom": {"Al252–O263": 3.1}, "largest_move_of_a_host_atom_angstrom": {"within 5 Å": 1.34, "beyond": 0.15}, "hirshfeld_spins": {"O286": 0.61, "O263": 0.31}, "hyperfine_couplings_MHz": [{"atom": "O286", "isotope": "O-17", "isotropic": -54.5, "principal_values": [-265.2, 50.7, 50.9]}, {"atom": "O263", "isotope": "O-17", "isotropic": -61.7, "principal_values": [-175.9, -4.7, -4.4]}, {"atom": "Al248", "isotope": "Al-27", "isotropic": -33.2, "principal_values": [-34.7, -33.0, -31.8]}, {"atom": "Al252", "isotope": "Al-27", "isotropic": -25.0, "principal_values": [-26.6, -25.2, -23.3]}], "localised_orbitals": [{"eV": -0.63, "spin": "down", "filling": 1.0, "share_on_the_near_atoms": 0.44, "largest_shares": {"O286": 0.25, "O212": 0.05, "O201": 0.04}}, {"eV": 2.96, "spin": "down", "filling": 0.0, "share_on_the_near_atoms": 0.94, "largest_shares": {"O286": 0.57, "O263": 0.29}}], "included_correction_for_periodic_images_eV": 0.12, "near_atoms_angstrom": {"O286": [0.06, -0.24, -0.2], "Al252": [-0.83, 0.91, -1.25], "Al248": [0.16, -1.01, 1.52], "O263": [0.11, 0.75, 1.7], "O201": [2.34, 1.32, -0.24], "O193": [-1.56, -1.47, 1.67], "O239": [-1.24, 2.42, -0.21], "Al173": [1.93, 1.33, 1.56], "O227": [-2.61, 0.46, -0.98], "O281": [0.62, -2.67, 0.83], "O221": [2.15, -0.5, 1.92], "O225": [-1.09, -0.19, -2.75], "O212": [1.58, -0.28, -2.51], "Al192": [-0.95, 2.25, 1.7], "O181": [-0.03, 2.11, -2.42], "Al231": [3.01, -0.17, -1.14], "O277": [-2.44, 1.2, 1.79]}}, "change of HSE06's formation energy in a cell of twice the area, eV": 0.0, "higher_forms_without_the_electronic_search": {"r²SCAN": [{"eV_higher": 0.2, "net_spin_moment_mu_B": 1, "new_bonds_angstrom": {"Al178–O286": 1.84, "Al192–O263": 1.89, "Al248–O286": 1.99, "Al252–O286": 1.83}, "broken_bonds_angstrom": {"O225–Al252": 2.82}}, {"eV_higher": 0.26, "net_spin_moment_mu_B": 1, "new_bonds_angstrom": {"Al173–O243": 2.28, "Al178–O286": 2.06, "Al192–O263": 1.82, "Al252–O286": 1.88}, "broken_bonds_angstrom": {"Al252–O263": 3.03}}]}}, {"charge": "−2", "formation_energy_eV": {"HSE06": 3.07, "HISS": 3.64, "r²SCAN": 1.6}, "in_HSE06": {"net_spin_moment_mu_B": 0, "atoms": [{"atom": "O286", "bonds_angstrom": {"Al252": 1.828, "Al178": 1.878, "Al248": 1.937}, "bond_angles_degrees": [94.2, 123.3, 138.2], "iao_charge": -0.89}, {"atom": "Al252", "bonds_angstrom": {"O286": 1.828, "O227": 1.863, "O225": 1.871, "O181": 1.929, "O239": 1.983}, "iao_charge": 1.34, "iao_charge_in_the_clean_stack": 1.33}, {"atom": "O263", "bonds_angstrom": {"Al248": 1.732, "Al192": 1.799, "Al173": 1.857}, "bond_angles_degrees": [108.6, 109.2, 141.5], "iao_charge": -0.93, "iao_charge_in_the_clean_stack": -0.89}], "new_bonds_angstrom": {"Al173–O243": 2.25, "Al178–O286": 1.88, "Al192–O263": 1.8, "Al248–O286": 1.94, "Al252–O286": 1.83}, "broken_bonds_angstrom": {"Al252–O263": 3.08}, "largest_move_of_a_host_atom_angstrom": {"within 5 Å": 1.32, "beyond": 0.25}, "included_correction_for_periodic_images_eV": 0.48, "near_atoms_angstrom": {"O286": [-0.12, -0.82, -0.43], "Al252": [-0.8, 0.66, -1.25], "Al248": [0.09, -0.97, 1.49], "O263": [0.14, 0.75, 1.68], "O239": [-1.34, 2.26, -0.2], "O201": [2.28, 1.32, -0.27], "Al178": [-0.05, -2.67, -0.72], "Al173": [1.9, 1.33, 1.56], "O227": [-2.61, 0.31, -0.97], "O193": [-1.59, -1.49, 1.78], "O281": [0.7, -2.61, 1.0], "Al192": [-0.93, 2.19, 1.73], "O212": [1.57, -0.28, -2.53], "O221": [2.23, -0.44, 1.95], "O225": [-1.16, -0.16, -2.89], "O181": [-0.04, 2.04, -2.36], "Al231": [3.0, -0.18, -1.15], "O277": [-2.44, 1.17, 1.83]}}, "change of HSE06's formation energy in a cell of twice the area, eV": 0.02, "higher_forms_without_the_electronic_search": {"HSE06": [{"eV_higher": 0.09, "net_spin_moment_mu_B": 0, "new_bonds_angstrom": {"Al178–O286": 1.75, "O181–Al209": 1.96, "Al192–O263": 1.86, "Al194–O281": 1.93, "Al248–O286": 1.94, "Al252–O286": 1.8}, "broken_bonds_angstrom": {"Al178–O281": 2.54, "O181–Al252": 2.9}}], "r²SCAN": [{"eV_higher": 0.06, "net_spin_moment_mu_B": 0, "new_bonds_angstrom": {"Al178–O286": 1.76, "O181–Al209": 1.96, "Al192–O263": 1.86, "Al194–O281": 1.93, "Al248–O286": 1.94, "Al252–O286": 1.8}, "broken_bonds_angstrom": {"Al178–O281": 2.54, "O181–Al252": 2.89}}, {"eV_higher": 0.14, "net_spin_moment_mu_B": 0, "new_bonds_angstrom": {"O155–Al213": 1.96, "O172–Al223": 2.1, "Al173–O243": 2.1, "Al192–O263": 1.79, "O212–Al228": 2.07, "Al231–O286": 1.99, "Al248–O286": 1.92, "Al252–O286": 1.84}, "broken_bonds_angstrom": {"O171–Al231": 3.56, "O212–Al230": 2.53, "Al252–O263": 3.14}}, {"eV_higher": 0.24, "net_spin_moment_mu_B": 0, "new_bonds_angstrom": {"Al178–O286": 1.76, "Al192–O263": 1.93, "Al194–O281": 1.93, "O212–Al228": 2.08, "Al226–O260": 2.16, "Al248–O286": 1.86, "Al252–O286": 1.89}, "broken_bonds_angstrom": {"Al178–O281": 2.71, "O212–Al230": 2.56, "Al220–O282": 2.37, "O239–Al252": 2.48, "Al248–O254": 2.61}}, {"eV_higher": 0.92, "net_spin_moment_mu_B": 0, "new_bonds_angstrom": {"Al178–O286": 1.84, "O181–Al209": 2.22, "Al214–O238": 2.03, "Al218–O286": 2.18, "Al230–O286": 1.95, "Al231–O286": 1.86, "Al253–O284": 2.19}, "broken_bonds_angstrom": {"Al231–O284": 3.43, "O238–Al279": 2.59}}]}}], "to_add_to_HSE06's_formation_energies_eV": {"with O from amorphous Al₂O₃ that is in equilibrium with the element Al": 5.0}, "agreement_of_the_functionals": {"formation_energies_of_one_sign": "3 of 3"}, "run_times": ["r²SCAN relaxation in our DFT code, 21 runs (285 to 286 atoms): 92 to 1,309 s each on 16 vCPUs (AMD EPYC, Intel Xeon, Intel Xeon 6975P-C, Intel Xeon Platinum 8375C, Intel Xeon Platinum 8488C).", "search of the defect's forms with the learned potential PET-MAD, 2 runs (286 atoms): 396 to 573 s each on 16 vCPUs (AMD EPYC, Intel Xeon).", "r²SCAN single point with a search for lower states in our DFT code, 4 runs (285 to 286 atoms): 141 to 285 s each on 16 vCPUs (AMD EPYC).", "r²SCAN rough single points on the proposed forms in our DFT code, 8 runs (286 atoms): 114 to 530 s each on 16 vCPUs (AMD EPYC, Intel Xeon, Intel Xeon 6975P-C).", "relaxations with a learned potential, and not DFT, 6 runs (286 atoms): 9 to 24 s each on one shared H100.", "HSE06 relaxation in our DFT code, 5 runs (285 to 286 atoms): 306 to 1,290 s each on 16 vCPUs (AMD EPYC, Intel Xeon).", "HSE06 single point with a search for lower states in our DFT code, 5 runs (285 to 286 atoms): 611 to 2,977 s each on 32 vCPUs (AMD EPYC, AMD EPYC 9755, Intel Xeon).", "HSE06 relaxation in our DFT code (286 atoms): 816 s on 32 vCPUs (Intel Xeon).", "HISS single point with a search for lower states in our DFT code, 4 runs (285 to 286 atoms): 607 to 3,115 s each on 32 vCPUs (AMD EPYC, Intel Xeon).", "TASK single point with a search for lower states in our DFT code, 4 runs (285 to 286 atoms): 132 to 1,167 s each on 16 vCPUs (AMD EPYC, Intel Xeon).", "HSE06 relaxation in our DFT code (570 atoms): 684 s on 60 vCPUs (Intel Xeon).", "HSE06 relaxation in our DFT code, 3 runs (571 atoms): 45 to 97 s each on one H100."]}